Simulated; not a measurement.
{"formula": "Sr5Si3", "space_group": "I4/mcm", "property": "surface energy and work function", "of": {"face": "(1 1 2)", "termination": "half a plane of Sr, with Sr at 0.66 Å beneath it as cut"}, "method": {"name": "r²SCAN on a slab", "program": "dft", "known_error": "In our r²SCAN tests, work functions were 0.2 eV too low on average and up to 0.7 (37 faces of 16 crystals), and five elements' mean surface energies within 21% of measurement; compounds' are untested."}, "notes": ["The surface stress is rough: in our test on one face of a metal, it went from 0.8 to 1.9 N/m with the mesh and the thickness.", "The cut leaves half of one plane on each side, and a face that ends in a whole plane can have very different values.", "The cut breaks 14.3 Sr–Si (3.27 to 3.95 Å) and 10.7 Sr–Sr (3.70 to 4.15 Å) bonds per nm², for the two new faces together.", "The slab is bare and stoichiometric. A learned potential (PET-OMat) chose its cut and starting positions, from which r²SCAN relaxed it. A reconstruction may have been missed, and no other thickness was tried."], "values": {"surface_energy_J_per_m2": 0.63, "work_function_eV": 2.1, "tensile_surface_stress_averaged_over_directions_N_per_m": 0.8, "outer_atoms_move_out_from_slab_middle_A": {"Sr": -0.33}}, "structure": {"cell": {"a": 8.096, "c": 15.789}, "sites": [["Sr", "4c", 0, 0, 0], ["Sr", "16l", 0.181, 0.681, 0.1398], ["Si", "4a", 0, 0, 0.25], ["Si", "8h", 0.3926, 0.8926, 0]], "relaxed_in": "r²SCAN", "starting_structure": "a measured one from the Crystallography Open Database", "slab": {"atoms": 48, "thickness_A": 13.9, "surface_cell": {"a": 9.75, "b": 11.45, "gamma": 90.0}}}, "ground_state": {"method": "r²SCAN", "program": "dft", "energy_above_hull_meV_per_atom": 2, "magnetic_order": "none"}, "notes_on_the_results": {"notes": ["Another cut of this face gives 0.67 J/m², as the mean of its two sides."]}, "run_times": {"this_property": ["The learned potential PET-OMat, first guess at the structure, which DFT may not use (16 atoms): 7 s on 4 vCPUs (Intel Xeon).", "The learned potential PET-OMat, screening and relaxations of candidate slabs, 3 runs (at most 112 atoms): from 57 s (1 face) to 8.7 min (14 faces) on 16 vCPUs, summing to 11 min.", "r²SCAN relaxation in a fixed cell, 6 runs (cell with vacuum): from 26 s (32 atoms, 25 k-points, 4 steps) to 2.9 min (48 atoms, 16 k-points, 6 steps) on 16 vCPUs (AMD EPYC), summing to 11 min.", "r²SCAN single point, 10 runs: from 22 s (32 atoms, 49 k-points, cell with vacuum) to 1.9 min (48 atoms, 30 k-points, cell with vacuum) on 16 vCPUs (AMD EPYC), summing to 11 min.", "Together these used 8.9 vCPU-hours.", "These runs were for 6 cuts of its faces together."]}}